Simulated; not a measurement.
{"material": "amorphous Si₇₄C₂₆ at 2.414 g/cm³", "nominal_atomic_percent": {"C": 26.0, "Si": 74.0}, "how_its_cells_were_made": "Learned potentials (NEPs) cooled 6 melts of about 100 atoms (starting temperature 2900 to 3700 K) at 6.6 to 28 K/ps, at the stated density. Of several coolings of each, the amorphous one of lowest energy was annealed by the learned potential PET-MAD. The amorphous ones were 6 from the NEP fitted to PBEsol. VASP, in r²SCAN+rVV10 without spin, then relaxed each glass's atoms at 0 K. Springs hindered gas molecules from forming while it was hot. The density is an input. So fast a quench leaves far more dangling bonds than a real film has, and the composition may really crystallise or unmix.", "cell": "Number 3 of 6. One cell's values scatter about the glass's.", "atoms_in_the_cell": {"C": 26, "Si": 74}, "structure": {"method": "A learned potential's quench, last relaxed in r²SCAN+rVV10 by our DFT code.", "cubic_cell_side_angstrom": 11.803, "positions_angstrom": {"C": [[5.83, 10.81, 3.96], [6.23, 3.73, 5.75], [8.16, 1.94, 8.92], [4.16, 5.3, 3.42], [4.94, 2.08, 4.02], [6.52, 0.81, 6.52], [8.66, 1.66, 1.22], [1.04, 10.28, 7.03], [2.22, 0.35, 8.95], [6.98, 4.07, 2.68], [0.78, 1.63, 6.64], [7.84, 1.41, 4.09], [6.92, 10.92, 11.56], [6.25, 8.99, 6.65], [10.81, 0.16, 8.65], [4.18, 10.77, 7.01], [0.64, 0.01, 11.1], [1.77, 9.05, 9.84], [8.09, 10.67, 8.52], [3.72, 2.01, 6.97], [3.21, 7.78, 7.85], [9.8, 3.56, 3.64], [5.06, 8.94, 9.65], [3.65, 11.07, 11.37], [5.41, 0.5, 9.36], [11.78, 7.67, 7.3]], "Si": [[4.35, 4.14, 9.8], [9.94, 1.77, 9.4], [7.0, 9.37, 0.91], [0.06, 3.28, 9.47], [3.3, 9.91, 0.99], [6.38, 4.58, 0.83], [4.54, 5.94, 1.57], [3.19, 3.72, 7.73], [10.9, 11.03, 10.31], [9.64, 11.05, 7.46], [4.93, 8.28, 1.39], [6.75, 5.26, 6.77], [2.13, 10.85, 10.28], [0.12, 8.88, 10.77], [7.7, 8.87, 7.91], [7.31, 7.56, 3.79], [11.28, 9.4, 6.48], [8.33, 2.72, 2.84], [2.43, 4.41, 3.46], [9.66, 3.5, 5.59], [1.48, 8.69, 8.01], [3.0, 6.12, 6.87], [4.66, 9.09, 7.76], [5.8, 10.83, 5.92], [9.11, 5.64, 6.47], [7.32, 9.82, 3.17], [7.58, 3.26, 10.1], [6.05, 7.33, 5.69], [3.92, 0.51, 8.15], [0.41, 11.61, 1.14], [5.21, 2.14, 5.95], [7.04, 0.57, 8.32], [5.61, 3.9, 3.93], [11.24, 2.34, 3.28], [3.07, 2.11, 3.79], [7.69, 5.8, 2.31], [9.26, 0.3, 5.23], [4.41, 9.87, 3.06], [10.46, 7.1, 10.28], [3.45, 1.16, 11.74], [2.15, 1.28, 1.83], [6.94, 0.78, 0.82], [2.87, 8.82, 4.41], [7.61, 2.27, 5.71], [5.45, 1.96, 10.71], [6.38, 5.25, 9.15], [8.4, 8.19, 11.17], [10.28, 5.2, 2.9], [2.59, 10.62, 5.99], [0.89, 3.5, 7.33], [0.93, 8.15, 3.25], [9.39, 2.71, 11.63], [9.97, 7.35, 7.96], [0.62, 5.89, 4.01], [11.02, 4.3, 0.75], [0.31, 5.32, 10.75], [9.43, 6.94, 4.47], [1.55, 1.53, 10.33], [10.16, 0.62, 1.99], [0.66, 6.05, 6.43], [10.77, 8.87, 4.26], [5.29, 10.74, 10.47], [6.19, 0.78, 3.34], [2.39, 1.26, 5.79], [3.35, 7.93, 9.81], [9.49, 10.66, 3.46], [0.99, 9.31, 1.2], [0.73, 0.17, 7.85], [6.62, 7.7, 9.67], [3.02, 5.79, 11.14], [11.15, 1.73, 5.49], [3.98, 6.7, 4.81], [1.05, 3.31, 1.84], [8.48, 10.48, 10.42]]}}, "density": {"method": "It's an input.", "g_per_cm3": 2.41}, "pressure": {"method": "The static pressure at that density, in r²SCAN+rVV10 by our DFT code.", "known_error": "It was within 1.5 GPa of VASP's in 19 films. It depends on the quench, and isn't a prediction of a deposited film's stress.", "gpa": -5.6}, "thermal_conductivity": {"method": "Calculated by the harmonic theory of Allen and Feldman, in r²SCAN+rVV10 without spin, by our plane-wave PAW DFT code. That relaxed the cell's atoms again at its volume, to 0.003 eV/Å, and found its force constants by perturbation theory, at 500 eV and the k-point (¼, ¼, ¼). They were interpolated to 4×4×4 wavevectors. The long-ranged forces of the Born charges are left out in this cell, where the filled and empty levels at that k-point, which may be a defect's, lie within 0.5 eV, and the levels there are smeared by 0.05 eV. A mode's diffusivity sums its couplings to the others by the heat flux, and we gave that sum's delta function a Gaussian's standard deviation of 1.3 meV, which is four spacings of the lower half of the modes. The modes have Bose–Einstein statistics, and the structure is frozen at every temperature. Anharmonicity, the long free paths of sound waves, any electrons' heat and a film's interfaces are left out.", "known_error": "It failed its check, and can read far too low. For 17 films of silicon nitride, silicon and carbon at room temperature, it gave a median 0.7 of the measured value, and 0.4 to 1.0 for eight in ten. It told them apart no better than one constant does. Hydrogenated silicon came out at a third of the measured value, and a bulk diamond-like carbon at under a tenth. Three carbon films read 0.8 to 1.5 at room temperature, and 0.4 to 0.9 at 100 K.", "cautions": ["Some of these results are doubtful; see the notes after them."], "at_300_k_w_per_m_k": 0.764, "along_x_y_and_z_at_300_k_w_per_m_k": [0.866, 0.765, 0.661], "by_temperature_w_per_m_k": {"100 K": 0.407, "150 K": 0.568, "200 K": 0.665, "250 K": 0.725, "300 K": 0.764, "400 K": 0.808, "500 K": 0.831, "600 K": 0.844}, "notes_on_the_results": {"cautions": ["In this cell, halving or doubling the Gaussian changes the value at 100 K by 17%."]}}, "run_times": ["r²SCAN+rVV10 relaxation, perturbation theory and Allen–Feldman sums in our DFT code (100 atoms): 692 s on 16 vCPUs (AMD EPYC)."]}